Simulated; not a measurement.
{"property": "adsorption energy", "adsorbate": "HCl", "adsorbate_name": "hydrogen chloride", "adsorbate_formula": "HCl", "surface": "bare Al(111)", "series": ["Adsorption of the hydrides of Si, P, S and Cl on bare Al(111), changing the element", "Adsorption of the hydrogen halides on bare Al(111), changing the halogen", "Adsorption of chlorinating gases on bare Al(111), changing the gas", "Adsorption of HCl on the close-packed faces of bare metals, changing the metal"], "definition": "The energy of the slab with one adsorbate, less those of the relaxed clean slab and the free adsorbate, so that a negative one means binding. It has no zero-point, thermal or spin–orbit term.", "method": "Plane-wave PAW DFT, with a dipole correction and Gaussian smearing of 0.2 eV, extrapolated to none. r²SCAN+rVV10 relaxed the slabs at a cutoff of 570 eV with a shifted 2×2 mesh, and their energies are single points with a Γ-centred 3×3 mesh. rev-vdW-DF2 and vdW-DF2 each relaxed the lowest structure and its references again, with no search of its own (so a looser form may be lower in it) and with the slab scaled to its own lattice, at 510 eV (570 for vdW-DF2). The free adsorbate is in a box, at Γ with 0.01 eV of smearing. The DFT code's cutoffs are the middle of a smooth edge, and its single points have its search for lower electronic states. The slab's runs have no spin.", "slab": "The slab was cut from the bulk crystal, with 4 atomic layers. The lowest 2 are held at the bulk's places. Its cell has 64 Al, and one adsorbate on one side, which is 0.91 per nm².", "search": "The learned potential PET-MAD with D3 and another learned potential proposed poses from 208 starts and 24 further moves. DFT took a few steps in 13 trials, and went on to relax 7. The search was for the whole molecule, and didn't look for its reactions, whose products may lie much lower. Starts were put in contact, so a barrier may lie between the gas and a structure here.", "known_errors": "Against 16 measured energies of NH₃ and small organic molecules on Cu, Ag, Au and Pt, r²SCAN+rVV10 failed our check. It missed them by 0.22 eV on average (31% of their mean), always binding too strongly, and changes between like cases by 0.22 eV (42%). The other methods' errors in the energies were 11% in rev-vdW-DF2, 34% in vdW-DF2 and 55% in RPBE (4 cases). None of those adsorbates had Cl. Against the RPA on its own structures, on Cu, Ru, Mo and TiN, r²SCAN+rVV10 bound molecules more strongly by 0.42 eV on average (44%, in 38 cases), and atoms and radicals by 0.45 eV (12%, in 17). rev-vdW-DF2 did so by 21% and 13%. In 70 random cases, two searches that were at least as thorough as this one differed by over 0.05 eV in five (by up to 1.2 eV, or about 50%), and in a sixth only one of them found a minimum with the molecule whole. So a lower structure is missed in a few per cent or more. In 25 cases, 1.3 to 2 times the area moved the energy by 0.02 eV on average (1%), and 0.19 at most. On ten metallic faces two more held layers moved CO's and O's energies by 0.06 eV on average (2%), and by 0.13 at most.", "adsorption_energy_eV": {"r²SCAN+rVV10": -0.19, "rev-vdW-DF2": -0.19, "vdW-DF2": -0.18}, "agreement": "The 3 functionals agree on the sign. They span 0.01 eV, or 5% of r²SCAN+rVV10's value.", "lower_product_from_another_start": {"about": "So in r²SCAN+rVV10 the whole adsorbate is at best metastable. The barrier to this wasn't calculated and may be high, and other products may lie lower.", "binding": "It is split into Cl (bonded to the surface's Al) and H (bonded to the surface's Al). Within the adsorbate 1 Cl–H bond opened.", "energy_from_the_same_zero_eV": {"r²SCAN+rVV10": -1.1, "rev-vdW-DF2": -1.18, "vdW-DF2": -1.46}}, "in_r²SCAN+rVV10": {"geometry": {"about": "A bond here is a distance within 0.4 Å of the sum of two covalent radii, or 0.3 Å with H.", "binding": "No atom of it is within bonding distance of the surface, and it has no ordinary hydrogen bond.", "pair_that_comes_nearest_to_a_bond_ang": {"adsorbate H to surface Al": 2.92}, "height_of_its_lowest_Cl_over_the_outermost_Al_ang": 3.72, "its_most_changed_bonds_free_and_adsorbed_ang": {"Cl–H": [[1.278, 1.299]]}, "largest_move_in_the_slab_but_for_H_ang": {"Al": 0.02}, "shortest_distance_to_its_periodic_images_ang": 11.21}, "parts_of_the_energy_eV": {"straining_the_slab": 0.0, "straining_the_adsorbate": 0.01, "joining_the_two_in_those_shapes": -0.2}, "rVV10's_term_within_the_whole_eV": -0.08, "bader_charges_e": {"warning": "Some basins in these runs were ill defined or lay off the nuclei, so these charges are less sure than usual.", "net_on_the_adsorbate's_atoms": -0.08}, "dipole_of_the_free_adsorbate_debye": 1.12, "work_function_clean_and_covered_eV": [4.17, 4.56], "vibrations": {"about": "Harmonic and unscaled. The slab is fixed. Modes against the surface are rough, and those under 100 cm⁻¹ aren't listed.", "free_per_cm": [2974], "adsorbed_per_cm": [2635, 167, 165], "change_of_zero_point_energy_on_adsorption_eV": 0.0}, "structure": {"about": "In Å, from the slab's nearest atom, with z along the outward normal.", "cell_ang": [[11.281, 0.0, 0.0], [-5.641, 9.77, 0.0], [0.0, 0.0, 24.0]], "adsorbate": ["Cl -1.53 -0.71 3.72", "H -1.40 -0.80 2.43"], "nearest_atoms_of_the_slab": ["Al 0.00 0.00 0.00", "Al -1.41 -2.45 0.00", "Al -2.83 0.00 -0.01", "Al -1.41 2.44 0.00", "Al 1.41 -2.44 0.01", "Al -4.23 -2.44 0.00", "Al 1.41 2.44 0.00", "Al 2.82 0.00 0.00", "Al -4.23 2.44 0.00", "Al 0.00 -4.89 0.00"]}}, "as_the_other_functionals_relaxed_it": {"rev-vdW-DF2": {"lattice_longer_by_percent": 1.3, "distance_from_its_H_to_Al_ang": 2.86}, "vdW-DF2": {"lattice_longer_by_percent": 2.6, "distance_from_its_H_to_Al_ang": 3.02}}, "orbital_levels_from_the_vacuum_eV": {"about": "An empty level within 1.2 eV of the vacuum is left out.", "r²SCAN+rVV10": {"free_adsorbate": {"highest_filled": -8.34}}}, "runs_below": "They are those on the slab with its adsorbate, and any that ran out of memory. The references' had like inputs, and are left out with their warnings. The first steps were stopped after six on purpose, which the DFT code can call a failure.", "run_times": ["relaxations with a learned potential, and not DFT (66 atoms): 14 s on one shared H100.", "search for poses with the learned potential PET-MAD-S 1.6.0 and D3 (66 atoms): 566 s on 16 vCPUs (AMD EPYC).", "r²SCAN+rVV10 first steps from several poses in the DFT code, 4 runs (66 atoms): 149 to 415 s each on 8 vCPUs (AMD EPYC, Intel Xeon).", "r²SCAN+rVV10 relaxation, 5 runs (66 atoms): 31 to 115 s each on 8 vCPUs (AMD EPYC, Intel Xeon).", "r²SCAN+rVV10 forces at displaced structures, for vibrations, in the DFT code (66 atoms): 299 s on 8 vCPUs (Intel Xeon).", "r²SCAN+rVV10 single point, 2 runs (66 atoms): 57 to 147 s each on 8 vCPUs (AMD EPYC).", "rev-vdW-DF2 relaxation, 2 runs (66 atoms): 49 to 55 s each on 8 vCPUs (AMD EPYC).", "rev-vdW-DF2 single point, 2 runs (66 atoms): 34 to 35 s each on 8 vCPUs (AMD EPYC).", "vdW-DF2 relaxation, 2 runs (66 atoms): 59 to 137 s each on 8 vCPUs (AMD EPYC).", "vdW-DF2 single point, 2 runs (66 atoms): 39 to 42 s each on 8 vCPUs (AMD EPYC)."]}